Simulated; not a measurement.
{"formula": "Cs3LiSn4", "space_group": "Cmcm", "property": "relaxed structure and formation energy", "method": {"name": "r²SCAN", "program": "dft", "known_error": "On alloys and other crystals with few anions or none in our tests, it missed measured formation enthalpies by 0.05 eV per atom and volumes by 1.5% on average. Its competing phases and elements may have used any of our builds. Put on one zero, their energies agreed within 0.13 meV per atom in nine of ten, but about one magnetic run in fifty ended in another state."}, "notes": ["A learned potential took the relaxation's first steps, and DFT finished it. No distortion of lower symmetry was looked for, except any that an order of spins or orbitals brings, so the crystal may be unstable against one.", "The values with spin–orbit coupling rest on a further run, with no atom moved. All the others leave it out.", "The hull is built from a list of measured and predicted phases of these elements, in the same method. Most of those were relaxed by a learned potential and then loosely by DFT, which in a few left the potential's cell as it was.", "A label such as Cs1 counts that element's sites, in the structure's order.", "The formation energy is relative to bcc Cs, bcc Li and grey Sn."], "values": {"formation_energy_eV_per_atom": -0.419, "energy_above_hull_meV_per_atom": 0, "cohesive_energy_eV_per_atom": 2.5, "band_gap_eV": 0.9, "gap_is_direct": false, "least_direct_gap_eV": 0.97, "density_g_per_cm3": 4.4, "volume_Å3_per_atom": 41.53, "magnetic_order": "none", "formation_energy_with_spin_orbit_eV_per_atom": -0.421, "band_gap_with_spin_orbit_eV": 0.89, "least_direct_gap_with_spin_orbit_eV": 0.97, "dimensions_of_bonding": 3, "is_polar": false, "nearest_neighbours_Å": {"Sn–Sn": 2.9, "Li–Sn": 2.92, "Cs–Sn": 3.85}, "neighbours": {"Cs1": "10 Sn at 4.02 to 4.63 Å, 6 Cs (2 at 4.14 and 4 at 4.70 Å) and 2 Li at 4.59 Å", "Cs2": "7 Sn at 3.85 to 4.17 Å, 5 Cs at 3.92 to 4.70 Å and 2 Li at 4.22 Å", "Li": "6 Sn (2 at 2.92 and 4 at 3.10 Å) and 6 Cs (4 at 4.22 and 2 at 4.59 Å)", "Sn1": "3 Sn (1 at 2.90 and 2 at 2.96 Å), 1 Li at 2.92 Å and 6 Cs at 3.85 to 4.46 Å [1 more Cs at 5.24 Å]", "Sn2": "3 Sn (2 at 2.96 and 1 at 2.99 Å), 2 Li at 3.10 Å and 6 Cs at 3.98 to 4.63 Å [1 more Sn at 4.49 Å]"}, "lowest_mixture_of_other_formulas": [{"formula": "CsSn", "space_group": "P-43n", "share_of_atoms": 0.72, "formation_energy_eV_per_atom": -0.419, "structure_is_from": "the Materials Project"}, {"formula": "Li7Sn3", "space_group": "P2_1/m", "share_of_atoms": 0.179, "formation_energy_eV_per_atom": -0.431, "structure_is_from": "the Materials Project"}, {"formula": "Cs4Sn23", "space_group": "Pm-3n", "share_of_atoms": 0.102, "formation_energy_eV_per_atom": -0.189, "structure_is_from": "the Materials Project"}], "energy_above_that_mixture_meV_per_atom": -22}, "structure": {"cell": {"a": 7.482, "b": 16.69, "c": 10.644}, "sites": [["Cs", "4c", 0, 0.2238, 0.25], ["Cs", "8f", 0, 0.3859, 0.5446], ["Li", "4a", 0, 0, 0], ["Sn", "8f", 0, 0.1594, 0.6138], ["Sn", "8g", 0.1998, 0.9667, 0.25]], "relaxed_in": "r²SCAN", "before_relaxation": {"source": "a calculated one, made by putting other elements into a structure from the Materials Project or the Crystallography Open Database and relaxing it with the learned potential PET-OMat", "space_group": "Cmcm", "cell": {"a": 7.519, "b": 16.901, "c": 10.731}, "sites": [["Cs", "4c", 0, 0.2172, 0.25], ["Cs", "8f", 0, 0.3845, 0.5412], ["Li", "4a", 0, 0, 0], ["Sn", "8f", 0, 0.1576, 0.6146], ["Sn", "8g", 0.202, 0.9688, 0.25]]}}, "notes_on_the_results": {"notes": ["Another structure of this formula, one from Alexandria in space group Pmmn, lies 11 meV per atom above the crystal.", "The relaxed crystal is itself among the listed phases, one built by analogy with a form of Cs₃LiPb₄.", "No moments survive from a start with parallel spins.", "The band gap is indirect, from the zone-boundary point k = (0.5, 0.5, 0) to the zone-boundary point k = (0, 1, 0). The least direct gap lies at the zone-boundary point k = (0, 1, 0). Here k is in the reciprocal axes of the conventional cell.", "At its size, the gap in r²SCAN is typically 20 to 40% too narrow, by our tests, and can be under half the real one."]}, "run_times": {"relaxation_and_ground_state": ["The learned potential PET-MAD, first guess at the structure, which DFT may not use (16 atoms): 14 s on 4 vCPUs (AMD EPYC).", "r²SCAN single point, 2 runs (16 atoms): 16 s (24 k-points) and 29 s (3×3×3 k-mesh, spin-polarised) on 4 vCPUs (Intel Xeon).", "r²SCAN relaxation, 2 runs (16 atoms): 8 s (3×3×3 k-mesh, 7 steps) and 24 s (72 k-points, 6 steps) on 16 vCPUs.", "r²SCAN single point with band energies (16 atoms, 45 k-points, bands at 46 k-points): 10 s on 16 vCPUs (AMD EPYC).", "r²SCAN single point with band energies (16 atoms, 45 k-points, bands at 10 k-points): 39 s on 4 vCPUs (Intel Xeon).", "r²SCAN+SOC single point with band energies (16 atoms, 24 k-points, bands at 12 k-points): 14 s on 16 vCPUs (AMD EPYC).", "Together these used 21 vCPU-minutes."]}}